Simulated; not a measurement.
{"formula": "YRuZn4", "space_group": "F-43m", "property": "phonon-limited electrical resistivity", "method": {"name": "An attempt at harmonic phonons and their coupling to the electrons by linear response in r²SCAN, without spin–orbit coupling, and then at the Boltzmann equation, whose result our own script scales to the converged plasma energy", "program": "dft", "known_error": "In our tests it gave 0.35 to 1.6 times the measured resistivities of 37 compounds, and typically 0.85 times."}, "notes": ["The DFT code relaxed the crystal again in r²SCAN, where its volume is the same. Linear response gave its harmonic phonons and their coupling to the electrons, on a mesh that stands for a supercell 12 Å wide. The electrons' smearing of 0.4 eV, with which the phonons were calculated, can hide a weak charge-density wave. For the sums over the Fermi surface, the phonons and their coupling were interpolated onto a much denser mesh."], "caution": "Some of these results are doubtful; see the notes after them.", "values": {"resistivity_300K_microohm_cm": null}, "structure": {"cell": {"a": 7.178}, "sites": [["Y", "4a", 0, 0, 0], ["Ru", "4c", 0.25, 0.25, 0.25], ["Zn", "16e", 0.6233, 0.6233, 0.6233]], "relaxed_in": "r²SCAN", "starting_structure": "a calculated one from the Alexandria database"}, "ground_state": {"method": "r²SCAN", "program": "dft", "energy_above_hull_meV_per_atom": 0, "magnetic_order": "ferromagnetic", "kind_of_order_is_decided_in_this_method": false}, "notes_on_the_results": {"notes": ["No value is given. The ground state has moments, which a run in PBEsol didn't keep, and this calculation is of the crystal without them.", "The run's numbers follow all the same. They may be far off.", "By the Boltzmann equation, phonons give a perfect crystal 102 μΩ cm at 300 K.", "Carriers, in r²SCAN: a plasma energy of 2.71 eV, 0.72 states per eV per atom at the Fermi level, and a root mean square speed of 0.25 × 10⁶ m/s. The density of states is averaged over much less than 0.1 eV, and a mean over that range differs from it.", "Scattering: λ = 0.58, and λ_tr = 0.67 with each collision counted by how much it turns the current. Half of λ_tr comes from phonons under 13.3 meV. The lifetime, by Drude's formula, is 6.50 fs.", "In μΩ cm, the resistivity is 1207 λ_tr over the square of the plasma energy in eV, times 0.97 for how fully 300 K excites the phonons, and times 0.96 for the rest: the current favours the states that scatter least, and the bands change within kT of the Fermi level. With only the temperature and the phonons' excitation changed, as in Ziman's formula, it rises by 0.355% per K at 300 K, and falls to 17.7 μΩ cm at 77 K, where that formula errs high. Half of the resistivity at 77 K comes from phonons under 13.1 meV.", "The mean free path, weighted by the current, is 2.28 nm. That is so short that a real crystal's resistivity would begin to saturate, below this value. A square wire 8 nm wide along an edge of the cubic cell would have 130 μΩ cm, if its walls scatter every electron diffusely. Wires in other directions may differ: in our two tests on cubic metals, they gave up to 7% more in NiAl, and about twice as much in ReO₃.", "By Drude's formula, the resistivity is scaled from the plasma energy on the Fermi surface's mesh to the converged one. The mean free path isn't scaled, and its change with the mesh isn't given. With an eighth of the points on the mesh for the Fermi surface, the resistivity comes out 1% lower, and the wire's differs by 1%. The full mesh's density of states is within 3% of the converged one. The phonons' own mesh wasn't refined. At q = (0.5, 0.5, 0.5) in the reciprocal axes of the cell that is given, where a distortion would double the primitive cell, the phonons are merely interpolated, so an instability there could be missed.", "The Fermi level lies on a narrow peak, where the density of states is 36% above its mean over about 0.2 eV either way. The smeared phonons don't feel that peak, and scattering would wash it out, so λ may be too high.", "The remaining notes are on the crystal's structure and ground state.", "The magnetic order is undecided, since the lowest states are too close to rank with confidence. DFT often gives a metal weak moments that the real one lacks, so this one's may not be real.", "The ground state leaves out spin–orbit coupling, which is strong on Ru, and can change or remove the moments, and with them the order and any gap."]}, "run_times": {"this_property": ["r²SCAN single point, 2 runs (6 atoms): 4 s (5×5×5 k-mesh) and 6 s (1,024 k-points) on 4 vCPUs (AMD EPYC).", "r²SCAN relaxation (6 atoms, 432 k-points, 2 steps): 6 s on 4 vCPUs (AMD EPYC).", "r²SCAN DFPT electron–phonon coupling with its ground state, Boltzmann resistivity and Eliashberg equations (6 atoms, 432 k-points, 16-point q-mesh, 8,192-point fine k- and q-mesh): 17 min on 16 vCPUs (Intel Xeon).", "Together these used 4.5 vCPU-hours."]}}